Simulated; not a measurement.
{"formula": "Tl2Fe3S4", "space_group": "Ibam", "property": "magnetic ordering temperature, exchange couplings and magnons", "method": {"name": "r²SCAN linear response, with a classical Monte Carlo", "program": "The DFT code and UppASD 6.0.2"}, "notes": ["These values belong to the calculated collinear order, which may well not be the real one, and another order would have others.", "The spins are turned slightly, with all the electrons free to relax, and the energy is mapped on E = −Σ J e·e over pairs of unit vectors, so a positive J favours parallel spins.", "The model leaves out anisotropy, which can hold a collinear order against a small gain.", "The Curie–Weiss temperature is much rougher than an ordering temperature, and can have the wrong sign where couplings compete.", "A coupling's neighbours are the number of such pairs that an atom of its first site has, on average.", "With the same couplings, quantum spins S would have mean-field and Curie–Weiss temperatures (S + 1)/S times as large as these classical ones.", "An element's sites are numbered as they come in the structure.", "The values leave out spin–orbit coupling.", "The remaining notes are on the crystal's structure and ground state.", "r²SCAN's large moments can open a gap in a chalcogenide or pnictide of Fe, Co or Ni that is really a metal, as FeSe is, though a real gap may also be over twice as wide.", "r²SCAN can choose the wrong magnetic order, or give one to a crystal that really has none."], "caution": "Some of these results are doubtful; see the notes after them.", "values": {"neel_temperature_K": null, "mean_field_temperature_K": null, "curie_weiss_temperature_K": -191, "model_keeps_the_order": false, "magnon_bandwidth_meV": null, "mean_spins_with_what_they_induce_μB": {"Fe1": 3.77, "Fe2": 3.71}, "chief_couplings": [{"pair": "Fe2–Fe2", "distance_Å": 2.7, "neighbours": 1, "spins": "opposed", "J_meV": -134.7}, {"pair": "Fe2–Fe2", "distance_Å": 2.7, "neighbours": 1, "spins": "parallel", "J_meV": 88.8}, {"pair": "Fe2–Fe2", "distance_Å": 5.4, "neighbours": 2, "spins": "opposed", "J_meV": 3.3}, {"pair": "Fe2–Fe2", "distance_Å": 5.92, "neighbours": 2, "spins": "parallel", "J_meV": 2.7}, {"pair": "Fe2–Fe2", "distance_Å": 5.92, "neighbours": 2, "spins": "opposed", "J_meV": -0.1}, {"pair": "Fe1–Fe2", "distance_Å": 2.72, "neighbours": 2, "spins": "parallel", "J_meV": 43.0}, {"pair": "Fe1–Fe2", "distance_Å": 3.71, "neighbours": 4, "spins": "half opposed", "J_meV": -29.9}, {"pair": "Fe1–Fe2", "distance_Å": 7.78, "neighbours": 8, "spins": "half opposed", "J_meV": {"from": -0.45, "to": 0.11}}, {"pair": "Fe1–Fe1", "distance_Å": 5.92, "neighbours": 2, "spins": "parallel", "J_meV": 5.9}, {"pair": "Fe1–Fe1", "distance_Å": 5.92, "neighbours": 2, "spins": "opposed", "J_meV": -0.1}]}, "structure": {"cell": {"a": 5.397, "b": 10.543, "c": 13.666}, "sites": [["Tl", "8j", 0.237, 0.3759, 0], ["Fe", "4a", 0, 0, 0.25], ["Fe", "8g", 0, 0.2584, 0.25], ["S", "16k", 0.2389, 0.1285, 0.1487]], "relaxed_in": "r²SCAN", "starting_structure": "a measured one from the Crystallography Open Database"}, "ground_state": {"method": "r²SCAN", "program": "dft", "energy_above_hull_meV_per_atom": 0, "magnetic_order": "antiferromagnetic"}, "notes_on_the_results": {"notes": ["With all its spins parallel, the crystal lies 136 meV per spin above this order in r²SCAN, which is far more than in the model. So its spins don't follow the model, and none of these values can be relied on.", "In this calculation it is an insulator, with a gap of 0.44 eV. That is judged on a k-mesh, between whose points so narrow a gap may close. The moment on S (0.27 μB) counts as induced, and not as a spin. Induced moments are by Hirshfeld's partitioning.", "All of one atom's couplings add up to: Fe1 +106, Fe2 +278 meV. In such a sum each counts as positive where it favours this order. The model fades them out between 7 and 14 Å, and each sum is of the faded ones, though the chief couplings are given whole. Pairs that the crystal's symmetry relates have different couplings in this order, which no Heisenberg model on a rigid lattice would give. One cause may be that the order strains the cell, so that the pairs' lengths differ from those listed by up to 0.12 Å. The couplings are therefore averaged for all but the magnons, and then add up to: Fe1 +87.0, Fe2 +44.5 meV. In the model, parallel spins lie 54 meV per spin above this order, with the structure held.", "Cooled in UppASD, the model ends in a spiral or canted state, 53 meV per spin below this order. That gain is 64.2% of the cooled state's energy. In that state the Fe2–Fe2 pairs at 2.70 Å that are parallel in this order have a mean cosine of −1.00, and the Fe1–Fe2 pairs at 3.71 Å that are parallel in this order have a mean cosine of −1.00.", "In a classical Monte Carlo (UppASD) the cooled state orders at 263 K, against 640 K in mean field. Since that state isn't the collinear order that was calculated, neither of its temperatures is given as a value. Couplings from small turns may not hold so far from the calculated order, so they suggest only that turning some spins would lower it. In one direction its order has next to no stiffness, since its layers or chains are hardly coupled or since couplings cancel, and a lone layer or chain of such spins never quite orders. So the Monte Carlo's figure is only an estimate: the temperature at which the order spreads across the finite sample that was simulated, or across one of its layers. Whether and where the real crystal orders would depend on its anisotropy and on quantum fluctuations, which are left out.", "The response is on a k-mesh of 48 points, with a smearing of 0.05 eV.", "For Cr, Mn, Fe and Ni, r²SCAN's couplings are usually too strong (judging by Alaei et al., arXiv:2504.15764). Classical spins order too low, which partly hides that in the temperature.", "The remaining notes are on the crystal's structure and ground state.", "In its magnetic order, a distortion strains the crystal by up to 0.4% and shifts atoms by up to 0.09 Å, which is averaged out in the structure that is given.", "The ground state's band edges weren't searched for again with spin–orbit coupling, so its gap with that may be too wide."]}, "run_times": {"this_property": ["r²SCAN single point (36 atoms, 3×3×3 k-mesh, spin-polarised, light settings): 25 s on 16 vCPUs (AMD EPYC).", "r²SCAN single point with exchange couplings (36 atoms, 48 k-points, spin-polarised): 26 min on 16 vCPUs (Intel Xeon).", "UppASD, classical Heisenberg Monte Carlo temperature scan with the model's ground state and spin waves (12 spins and 1,056 couplings per cell, supercells of some thousands of spins): 18 min on 2 vCPUs (AMD EPYC).", "Together these used 7.7 vCPU-hours."]}}